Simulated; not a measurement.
{"formula": "Ni3N", "space_group": "P6_322", "property": "dilute substitutional solute", "of": {"solute": "O", "on_the_site_of": "N"}, "method": {"name": "r²SCAN supercell, relaxed in a fixed cell and corrected for its strain", "program": "dft", "known_error": "In pure non-magnetic metals, plain r²SCAN missed 22 measured heats of solution by 0.13 eV on average and up to 0.5, 32 changes of volume by 0.6 Å³ and up to 3.8, with transition metals' the worst, and 18 bindings with a vacancy by 0.07 eV and up to 0.2, and all three heats at saturation were 0.3 to 0.7 eV too high; no compound was checked."}, "notes": ["One atom of O took the place of one of N in a supercell of 96 atoms that repeats every 10.1 Å, and the atoms were relaxed in the fixed cell."], "structure": {"cell": {"a": 4.574, "c": 4.238}, "sites": [["Ni", "6g", 0.329, 0, 0], ["N", "2c", "1/3", "2/3", 0.25]], "relaxed_in": "r²SCAN", "starting_structure": "a calculated one from the Materials Project"}, "values": {"replaces": "N", "heat_of_solution_from_its_element_eV": -0.42, "chemical_potential_of_the_replaced_atom_for_that_heat_from_its_element_eV": 0.0, "heat_of_solution_at_saturation_eV": 1.92, "change_of_volume_Å3_per_solute_atom": 2.0}, "ground_state": {"method": "r²SCAN", "program": "dft", "energy_above_hull_meV_per_atom": 31, "magnetic_order": "none"}, "notes_on_the_results": {"notes": ["Its heat of solution on N is −0.42 eV, counted from O₂ molecules, so dissolving it gives off heat. By these energies the host lies above a mixture of other phases, and so can't grow in equilibrium. The conditions that those would set stand in for its growth, with a chemical potential, counted from the element at 0 K, of 0.00 eV for N. Those conditions are richer in its gas than 1 bar at 1000 K, so that limit isn't kept here. At saturation the heat on N is 1.92 eV, with chemical potentials, counted from the elements at 0 K, of −2.33 eV for O and 0.00 eV for N, in equilibrium with elemental Ni and solid NiO from the Materials Project. The higher the heat at saturation, the less dissolves there. The other elements' sites weren't calculated, and may be cheaper. The host lies 27 meV per atom above its competing phases of other formulas, and is taken as level with them for the chemical potentials, which is a convention: setting them by the host and some of those phases could move a heat by many times that much.", "Relaxing moves the nearest atoms: 6 Ni by 0.06 Å outwards. The O stays on the site, and as nearest neighbours has 6 Ni at 1.93 Å. By the cell's stress and the host's bulk modulus, each atom of O would swell the crystal by 2.0 Å³, or 21% of a mean atom's volume. This state has no moments, and no run started with one on the solute.", "No site between the atoms was calculated. The cell was relaxed again after the O had been pushed 0.3 Å off its place, so that no symmetry could hold it. That gained no more than 0.02 eV. A lower form may still have been missed. Zero-point motion and the entropy of vibrations are left out."]}, "run_times": {"this_property": ["Choice of a supercell: 2 s on 16 vCPUs (Intel Xeon).", "r²SCAN single point (8 atoms, 2,112 k-points): 45 s on 16 vCPUs (AMD EPYC).", "r²SCAN single point, 4 runs: from 31 s (8 atoms, 2,112 k-points) to 3.5 min (96 atoms, 176 k-points) on 16 vCPUs (AMD EPYC), summing to 7.2 min.", "r²SCAN relaxation in a fixed cell, 3 runs (96 atoms, 3×3×3 k-mesh): from 1.7 min to 3.9 min (both of those: 5 steps) on 16 vCPUs (AMD EPYC), summing to 7.4 min.", "Together these used 4.1 vCPU-hours.", "Its runs, timed or not, include those on the perfect crystal, but not any shared ones behind its elements' energies and its competing phases."]}}